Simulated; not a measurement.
{"formula": "LaNiZr2N4", "space_group": "Cmcm", "property": "electric field gradients and quadrupole couplings", "method": {"name": "r²SCAN", "program": "our DFT code", "known_error": "In our tests on 74 crystals, none a known magnet or with a U, 83 quadrupole couplings lay typically 10% from the measured ones, but small ones can be far off, and in four salts with nearly degenerate d orbitals Fe's Mössbauer splittings were mostly 1.6 to 3 times too large."}, "notes": ["The gradients are for atoms at rest. Vzz is the tensor's principal value of largest size. A coupling is the size of eQVzz/h, for the isotope's tabulated quadrupole moment Q (Stone, IAEA, INDC(NDS)-0833, 2021). A site's number counts its element's sites in the structure's order.", "The gradient at Ni is less sure than the known error says. In our repeats of gradients over 0.3 × 10²¹ V/m² that passed our other checks, our DFT code's and VASP's sizes differed by over a quarter at 17 of 48 sites of Ni and 12 of 44 of Ir, against 4% of all others.", "The gradients are those of the magnetic state, whose order, uneven filling of the orbitals or slight distortion can give a site a gradient or an asymmetry that the structure's symmetry forbids. Where it makes a site's atoms differ, the largest is given. An NQR line leaves out the hyperfine field of that order, which would split it.", "The remaining notes are on the crystal's structure and ground state.", "r²SCAN can give a metal moments that are too large, or that the real one lacks, and can choose the wrong order."], "caution": "Some of these results are doubtful; see the notes after them.", "structure": {"cell": {"a": 3.292, "b": 11.095, "c": 11.168}, "sites": [["La", "4c", 0, 0.1025, 0.25], ["Ni", "4c", 0, 0.8392, 0.25], ["Zr", "8f", 0, 0.3661, 0.0552], ["N", "4a", 0, 0, 0], ["N", "4c", 0, 0.4373, 0.25], ["N", "8f", 0, 0.2651, 0.6095]], "relaxed_in": "r²SCAN", "starting_structure": "a calculated one from the Alexandria database"}, "values": {"sites": {"La": {"Vzz_1e21_V_per_m2": -10.3, "asymmetry": 0.65, "isotope": "139La", "quadrupole_coupling_size_MHz": 51.5, "highest_NQR_line_MHz": 10.5}, "Ni": {"Vzz_1e21_V_per_m2": -3.75, "asymmetry": 0.59, "isotope": "61Ni", "quadrupole_coupling_size_MHz": 14.7, "highest_NQR_line_MHz": 7.77}, "Zr": {"Vzz_1e21_V_per_m2": 2.8, "asymmetry": 0.86, "isotope": "91Zr", "quadrupole_coupling_size_MHz": 11.9, "highest_NQR_line_MHz": 3.23}, "N1": {"Vzz_1e21_V_per_m2": -1.34, "asymmetry": 0.85, "Vzz_axis": "at 46° to its shortest bond (to Zr)", "isotope": "14N", "quadrupole_coupling_size_MHz": 0.662, "highest_NQR_line_MHz": 0.637}, "N2": {"Vzz_1e21_V_per_m2": -2.17, "asymmetry": 0.56, "Vzz_axis": "along c", "isotope": "14N", "quadrupole_coupling_size_MHz": 1.07, "highest_NQR_line_MHz": 0.953}, "N3": {"Vzz_1e21_V_per_m2": 1.03, "asymmetry": 0.81, "Vzz_axis": "along its bonds to Ni and Zr", "isotope": "14N", "quadrupole_coupling_size_MHz": 0.511, "highest_NQR_line_MHz": 0.486}}}, "ground_state": {"method": "r²SCAN", "program": "our DFT code", "energy_above_hull_meV_per_atom": 0, "magnetic_order": "ferromagnetic", "kind_of_order_is_decided_in_this_method": false}, "notes_on_the_results": {"notes": ["By Löwdin's projections, N1's p orbital along the axis of Vzz holds 1.45 electrons, and the two across it 1.41 each on average; N2's p orbital along the axis of Vzz holds 1.48 electrons, and the two across it 1.39 each on average; N3's p orbital along the axis of Vzz holds 1.41 electrons, and the two across it 1.43 each on average. These counts move charge from anions to cations, so they compare only between sites with like neighbours, and to about 0.03 electron. In our tests an imbalance of under 0.2 electron followed the gradient poorly.", "At La, Ni and Zr, a coarser mesh of k-points may change the gradient by up to a quarter, or by 0.04 × 10²¹ V/m² where it is small.", "Where the asymmetry is near 1, Vzz's sign and axis say little.", "The remaining notes are on the crystal's structure and ground state.", "The magnetic order is undecided, since the lowest states are too close to rank with confidence."]}, "run_times": {"this_property": ["Our DFT code, r²SCAN single point with electric field gradients, 2 runs (16 atoms, spin-polarised): 59 s (450 k-points) and 90 s (960 k-points) on 16 vCPUs (AMD EPYC).", "Our DFT code, r²SCAN single point (16 atoms, 768 k-points, spin-polarised): 91 s on 16 vCPUs (AMD EPYC).", "Together these used 64 vCPU-minutes."]}}